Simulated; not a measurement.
{"formula": "ThPtSn", "space_group": "F-43m", "property": "Seebeck coefficient against doping and temperature", "of": {"carriers": "holes"}, "method": {"name": "Boltzmann equation at a constant relaxation time, on r²SCAN's bands with spin–orbit coupling", "program": "The DFT code and BoltzTraP2 26.3.1", "known_error": "In our tests on 18 doped crystals with gaps under 1 eV in r²SCAN, it missed 76 measured coefficients by 24 μV/K in the median, and nine in ten by under 100."}, "notes": ["BoltzTraP2 interpolated the bands from 277 k-points that symmetry leaves distinct, and misses further points near the edges by about 1 meV.", "In an intermetallic compound of a transition metal, HSE06 can make the gap far too wide.", "Each mass is that of one parabolic band with as many holes and the same conductivity or Seebeck coefficient. Those are of the holes alone, and count the undoped crystal's own among them.", "While one sign of carrier conducts, the coefficient depends on how the relaxation time changes with energy, and not on its length. The second set of values has scattering in proportion to the density of states, which in doped crystals missed measurements by more, nearly always falling short, and sometimes had the wrong sign.", "The highest power factor is sought among the dopings of 10¹⁷ to 10²¹ per cm³ that give the coefficient the carriers' own sign, and leave the Fermi level within 0.5 eV of the gap.", "Doping only moves the Fermi level in the static crystal's bands, which is crude at 10²¹ per cm³. Phonon drag and polarons are left out, and whether the crystal can be so doped or so heated isn't calculated.", "The remaining notes are on the crystal's structure and ground state.", "In an intermetallic compound, boride, carbide or silicide of a transition metal, the gap in r²SCAN can be too wide as well as too narrow.", "With spin–orbit coupling a gap in r²SCAN is usually too narrow, so it needn't be nearer the real one than the gap without."], "caution": "Some of these results are doubtful; see the notes after them.", "structure": {"cell": {"a": 6.797}, "sites": [["Th", "4a", 0, 0, 0], ["Pt", "4c", 0.25, 0.25, 0.25], ["Sn", "4b", 0.5, 0.5, 0.5]], "relaxed_in": "r²SCAN", "starting_structure": "a calculated one from the Materials Project"}, "values": {"net_doping_per_cm3": [1e+18, 1e+19, 1e+20, 1e+21], "seebeck_coefficient_microvolt_per_K": {"300 K": [571, 374, 188, 59], "600 K": [627, 469, 276, 107], "900 K": [69, 396, 324, 143]}, "seebeck_coefficient_with_scattering_by_density_of_states_microvolt_per_K": {"300 K": [508, 313, 134, 30], "600 K": [570, 405, 214, 60], "900 K": [134, 367, 263, 88]}, "conductivity_over_relaxation_time_1e18_per_ohm_m_s": {"300 K": [0.056, 0.56, 5.5, 48], "600 K": [0.054, 0.51, 5.1, 45], "900 K": [0.33, 0.56, 4.5, 39]}, "undoped_seebeck_coefficient_microvolt_per_K": {"600 K": -17, "900 K": -4}, "undoped_seebeck_coefficient_with_scattering_by_density_of_states_microvolt_per_K": {"600 K": 39, "900 K": 75}, "undoped_conductivity_over_relaxation_time_1e18_per_ohm_m_s": {"600 K": 0.016, "900 K": 0.33}, "undoped_carriers_of_each_sign_per_cm3": {"600 K": 1.6e+17, "900 K": 3.7e+18}, "fermi_level_below_the_valence_band_top_eV": {"300 K": [-0.1, -0.04, 0.03, 0.18], "600 K": [-0.27, -0.15, -0.02, 0.16], "900 K": [-0.35, -0.27, -0.1, 0.13]}, "conductivity_mass_in_electron_masses": {"300 K": [0.51, 0.51, 0.51, 0.58], "600 K": [0.55, 0.55, 0.56, 0.63], "900 K": [0.62, 0.62, 0.63, 0.72]}, "seebeck_mass_in_electron_masses": {"300 K": [1.8, 1.8, 1.9, 2.0], "600 K": [1.9, 1.9, 1.9, 1.9], "900 K": [1.9, 1.9, 1.9, 1.9]}, "highest_power_factor_over_relaxation_time_1e10_W_per_m_K2_s": {"300 K": 22, "600 K": 56, "900 K": 82}, "doping_at_that_power_factor_per_cm3": {"300 K": 3e+20, "600 K": 5e+20, "900 K": 7e+20}, "seebeck_coefficient_at_that_power_factor_microvolt_per_K": {"300 K": 115, "600 K": 150, "900 K": 165}, "gap_of_these_bands_eV": 0.74}, "ground_state": {"method": "r²SCAN", "program": "dft", "energy_above_hull_meV_per_atom": 0, "magnetic_order": "none"}, "notes_on_the_results": {"notes": ["The undoped crystal's own electrons and holes change the coefficient by 10 μV/K or more up to 10¹⁸ per cm³ at 600 K and up to 10¹⁹ at 900 K, and the second set's often at heavier doping and lower temperature too. Those values hang on the gap, and on giving electrons and holes the same relaxation time. HSE06 gives these bands a gap of 0.95 eV.", "The bands have a gap of 0.74 eV, against a gap of 0.87 eV without spin–orbit coupling. r²SCAN puts empty f bands too low and filled ones too high, so these results would be unreliable if the narrow f bands of Th lay near a band edge, which this calculation doesn't tell.", "Within 0.3 eV of their top, the valence bands have maxima at W (6 valleys, in one spin–orbit branch), at Γ (one valley, shared by 2 bands, 0.01 eV lower) and at X (3 valleys, 0.09 eV lower). Valleys with a barrier of under 15 meV between them count as one. Where the coupling parts the spins, a valley that is named for a point may lie beside it.", "The undoped values hang on the gap, and the coefficient above all on the assumption that electrons and holes have the same relaxation time. At 600 and 900 K the two sets disagree even in its sign, so the bands alone don't settle it. At 300 K the gap is too wide for the sums to give them."]}, "run_times": {"this_property": ["r²SCAN+SOC single point with band energies, 4 runs (3 atoms, 6×6×6 k-mesh): from 10 s (bands at 29 k-points) to 31 s (bands at 153 k-points) on 4 vCPUs (AMD EPYC), summing to 72 s.", "BoltzTraP2, band interpolation and Boltzmann transport (3 atoms, 14 bands, 277 irreducible k-points): 21 s on 4 vCPUs (AMD EPYC).", "BoltzTraP2, band interpolation and search for valleys (3 atoms, 14 bands, 277 irreducible k-points): 17 s on 4 vCPUs (AMD EPYC).", "Together these used 7.3 vCPU-minutes."]}}